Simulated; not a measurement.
{"formula": "Mn2Te2Se", "space_group": "R-3m", "property": "Bader charges", "method": {"name": "r²SCAN+rVV10, with Bader's analysis of the density", "program": "our DFT code", "known_error": "In our tests on over 100 crystals, our DFT code's and VASP's mean charges of an element differed by 0.01 e in the median, and by about 0.3 e at most, in perchlorates, where our DFT code's match a calculation with all the electrons."}, "notes": ["A Bader charge is not an oxidation state: in a salt it's usually smaller, and in an alloy it also counts how the atoms share the space.", "Our own script averages the atoms' charges, and gives any maximum of the density on a bond between two like atoms of a non-metal or metalloid to those atoms.", "Electrons between the atoms, as in an electride, count as an atom's unless the density has a maximum there.", "The values leave out spin–orbit coupling.", "The remaining notes are on the crystal's structure and ground state.", "Without a U, r²SCAN+rVV10 can turn an insulating sulfide or selenide with moments into a metal, as r²SCAN did GaV₄S₈ in our tests, though most such metals had no gap in HSE06 either.", "r²SCAN+rVV10 can give a metal moments that are too large, or that the real one lacks, and can choose the wrong order.", "r²SCAN's large moments on Mn made several metals' volumes over 5% too large in our tests."], "caution": "The crystal's structure or ground state is in some doubt; see the notes after the results.", "values": {"mean_charges_e": {"Mn": 1.02, "Te": -0.49, "Se": -1.05}, "mean_basin_volumes_Å3": {"Mn": 12.3, "Te": 35.2, "Se": 26.1}}, "structure": {"cell": {"a": 3.803, "c": 29.04}, "sites": [["Mn", "6c", 0, 0, 0.3881], ["Te", "6c", 0, 0, 0.2237], ["Se", "3a", 0, 0, 0]], "relaxed_in": "r²SCAN+rVV10", "starting_structure": "a calculated one from the Alexandria database"}, "ground_state": {"method": "r²SCAN+rVV10", "program": "our DFT code", "energy_above_hull_meV_per_atom": 63, "magnetic_order": "ferromagnetic"}, "notes_on_the_results": {"notes": ["The remaining notes are on the crystal's structure and ground state.", "The Mn ions lie on a symmetry axis and, by a rough count from the net moment, may have their d level partly filled, and no run started from a Jahn–Teller distortion that alternates from ion to ion. So r²SCAN+rVV10 could have missed a gap that needs such a distortion, or an order of the orbitals or charges."]}, "run_times": {"this_property": ["Our DFT code, r²SCAN+rVV10 single point with Bader charges (5 atoms, 784 k-points, spin-polarised): 49 s on 4 vCPUs (AMD EPYC)."]}}